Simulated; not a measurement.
{"formula": "PdCrSe4", "space_group": "Imma", "property": "band gap", "method": {"name": "HSE06, without phonons or spin–orbit coupling", "program": "dft", "known_error": "In our tests HSE06 left no gap in two magnets that are measured to have one of about 1 eV or more."}, "notes": ["The calculation keeps the crystal's symmetry, so it could miss a gap that needs orbitals or charges to order, or atoms to pair.", "The remaining notes are on the crystal's structure and ground state.", "Without a U, r²SCAN can turn an insulating sulfide or selenide with moments into a metal, as r²SCAN did GaV₄S₈ in our tests, though most such metals had no gap in HSE06 either.", "r²SCAN can give a metal moments that are too large, or that the real one lacks, and can choose the wrong order."], "values": {"band_gap_eV": 0.0}, "structure": {"cell": {"a": 6.681, "b": 7.543, "c": 10.377}, "sites": [["Pd", "4a", 0, 0, 0], ["Cr", "4c", 0.25, 0.25, 0.25], ["Se", "8h", 0, 0.0041, 0.2422], ["Se", "8i", 0.2488, 0.25, 0.0083]], "relaxed_in": "r²SCAN", "starting_structure": "a calculated one from the Alexandria database"}, "ground_state": {"method": "r²SCAN", "program": "dft", "energy_above_hull_meV_per_atom": 57, "band_gap_eV": 0.0, "magnetic_order": "antiferromagnetic"}, "run_times": {"this_property": ["HSE06 single point with band energies, 2 runs (24 atoms, 36 k-points, bands at 10 k-points, spin-polarised): 4.8 min each on 32 vCPUs (Intel Xeon).", "PBEsol+U single point, 6 runs (24 atoms, 8 k-points, spin-polarised): 21 to 37 s each on 4 vCPUs (Intel Xeon), summing to 2.9 min.", "PBEsol+U search for the lowest filling of the orbitals (24 atoms, 8 k-points, spin-polarised, light settings): 48 s on 4 vCPUs (Intel Xeon).", "Together these used 5.4 vCPU-hours."]}}